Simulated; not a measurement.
{"formula": "TaTe4", "space_group": "P4/ncc", "property": "lattice thermal conductivity", "of": {"temperature_K": 300}, "method": {"name": "the phonons' Boltzmann equation with three-phonon, four-phonon and isotope scattering but none by electrons, and wave-like tunnelling between branches, on forces from r²SCAN+rVV10", "program": "The DFT code, phono3py 4.13 and FourPhonon 1.3, with our own scripts for the force constants", "known_error": "In our test on six metals, against the lattice's part in published calculations that have the electrons' scattering, three came within 15% and three were about 2 to 4 times too high, and four carbides and nitrides that we checked for their high values were 4 to 9 times too high."}, "notes": ["The conductivity is a mean over directions, for the perfect lattice as it is at 0 K, whether or not that survives to this temperature.", "The force constants were fitted to the forces in 24 randomly displaced supercells, without the long-range forces of Born charges, which need a gap.", "The strongest bonds set the cubic forces' share, which says little of a loosely held atom.", "The carriers' medians are weighted by the heat that each mode carries, and that of the free path needn't be the product of the other two. These medians follow whichever modes still carry the heat, so more scattering can raise them.", "The carriers' speed along a direction is only its part that way, and the figures that name no direction are of the mean.", "Branches are counted from the lowest at each wavevector.", "The phonons' mesh has 75 wavevectors, and a listed mode's share of the heat is that of all its equivalent wavevectors together. The modes nearest Γ also stand for the longer waves that the mesh misses, so their shares, and those of the lowest frequencies, depend on the mesh.", "Tunnelling between branches is in the conductivity, and is left out of the shares of the heat and of the medians.", "An element's sites are numbered in the order in which the structure lists them.", "The heat capacity and the diffusivity too are the vibrations' alone.", "The supercells' electrons are smeared by 0.2 eV, which weakens any anomaly that comes from the Fermi surface.", "Wavevectors q are in the reciprocal axes of the conventional cell.", "The values leave out spin–orbit coupling."], "structure": {"origin_choice": 2, "cell": {"a": 9.272, "c": 20.661}, "sites": [["Ta", "4c", 0.25, 0.25, 0.0684], ["Ta", "4c", 0.25, 0.25, 0.2642], ["Ta", "4c", 0.25, 0.25, 0.4152], ["Te", "16g", 0.0062, 0.1652, 0.3354], ["Te", "16g", 0.0112, 0.1572, 0.9967], ["Te", "16g", 0.0355, 0.1533, 0.6662]], "relaxed_in": "r²SCAN+rVV10", "starting_structure": "a calculated one from the Materials Project"}, "values": {"conductivity_W_per_m_K": 3.7, "conductivity_by_axis_W_per_m_K": {"a": 2.5, "b": 2.5, "c": 6.0}, "isotopically_pure_conductivity_W_per_m_K": 3.7, "conductivity_in_100_nm_grains_W_per_m_K": 2.1, "conductivity_by_axis_within_one_100_nm_grain_W_per_m_K": {"a": 1.5, "b": 1.5, "c": 3.1}, "frequency_below_which_heat_is_carried_in_100_nm_grains_cm-1": {"50%": 37, "90%": 72}, "percent_of_heat_by_the_lowest_three_branches_in_100_nm_grains": 33, "lattice_thermal_diffusivity_mm2_per_s": 2.7, "isochoric_heat_capacity_MJ_per_m3_K": 1.36, "heat_carriers": {"median_free_path_nm": 74, "median_speed_km_per_s": 2.0, "median_lifetime_ps": 38, "percent_of_heat_capacity_that_carries_half_the_heat": 0.84}, "heat_carriers_along_the_best_direction": {"median_speed_km_per_s": 2.1, "median_lifetime_ps": 41, "percent_of_heat_capacity_that_carries_half_the_heat": 0.49}, "heat_carriers_along_the_worst_direction": {"median_speed_km_per_s": 1.3, "median_lifetime_ps": 30, "percent_of_heat_capacity_that_carries_half_the_heat": 0.4}, "frequency_below_which_heat_is_carried_cm-1": {"50%": 27, "90%": 57}, "percent_of_heat_by_frequency_cm-1": {"0 to 20": 25, "20 to 30": 28, "30 to 40": 19, "40 to 50": 15, "50 to 60": 3, "60 to 70": 2, "70 to 80": 3, "over 80": 4}, "percent_of_heat_by_branch": {"1": 17, "2": 18, "3": 9, "4": 8, "5": 12, "6": 6, "7 to 180": 29}, "modes_that_carry_the_most_heat": [{"branch": 5, "at": "q = (0, 0, 1/3)", "equivalent_wavevectors": 2, "frequency_cm-1": 20, "speed_km_per_s": 3.6, "lifetime_ps": 200, "percent_of_heat": 6.9}, {"branch": 2, "at": "q = (1/5, 0, 1/3)", "equivalent_wavevectors": 8, "frequency_cm-1": 20, "speed_km_per_s": 2.3, "lifetime_ps": 91, "percent_of_heat": 5.6}, {"branch": 2, "at": "q = (1/5, 1/5, 1/3)", "equivalent_wavevectors": 8, "frequency_cm-1": 23, "speed_km_per_s": 2.7, "lifetime_ps": 72, "percent_of_heat": 5.4}, {"branch": 4, "at": "q = (1/5, 0, 1/3)", "equivalent_wavevectors": 8, "frequency_cm-1": 26, "speed_km_per_s": 2.7, "lifetime_ps": 50, "percent_of_heat": 4.2}, {"branch": 1, "at": "q = (2/5, 1/5, 1/3)", "equivalent_wavevectors": 16, "frequency_cm-1": 27, "speed_km_per_s": 2.4, "lifetime_ps": 42, "percent_of_heat": 4.2}, {"branch": 3, "at": "q = (1/5, 0, 0)", "equivalent_wavevectors": 4, "frequency_cm-1": 23, "speed_km_per_s": 3.0, "lifetime_ps": 60, "percent_of_heat": 4.0}, {"branch": 1, "at": "q = (1/5, 0, 1/3)", "equivalent_wavevectors": 8, "frequency_cm-1": 17, "speed_km_per_s": 1.9, "lifetime_ps": 60, "percent_of_heat": 2.5}, {"branch": 1, "at": "q = (2/5, 0, 1/3)", "equivalent_wavevectors": 8, "frequency_cm-1": 26, "speed_km_per_s": 2.5, "lifetime_ps": 43, "percent_of_heat": 2.4}], "heat_capacity_weighted_anharmonic_linewidth_percent_of_frequency": 0.92, "cubic_forces_at_classical_thermal_displacements_percent_of_harmonic": 16, "four_phonon_percent_of_heat_carrying_phonons_scattering": 3, "tunnelling_percent_of_conductivity": 6}, "ground_state": {"method": "r²SCAN+rVV10", "program": "dft", "energy_above_hull_meV_per_atom": 0, "magnetic_order": "none"}, "notes_on_the_results": {"notes": ["In r²SCAN+rVV10 the crystal has no gap, or one of under 0.1 eV. Heat that electrons carry, which is most of a good metal's, is left out, and so is their scattering of phonons. In our test, InAs, InSb and black phosphorus, whose calculated gaps are under 0.1 eV, came within 13% of their measured conductivities. Cu, TiC and θ-TaN came within 15% of the lattice's part in published calculations that have that scattering, but W was 4 times as high. Al was about 2 to 3.5 times as high as published even without it. TiN, HfN, TaC and NbC, which were checked for their high values, were 4 to 9 times as high as published lattice parts.", "The conductivity would be 3% higher without four-phonon scattering, and unchanged in the relaxation-time approximation.", "Our own correction for the longest sound waves, which phono3py's mesh samples poorly, gives 14% of the conductivity.", "The grains' walls are taken to scatter every phonon. The conductivity in grains includes 0.22 W/(m K) of tunnelling, which was calculated again with the walls' scattering added to the modes' widths. The values by axis within one grain include tunnelling.", "Tunnelling isn't calculated again for the mean values without four-phonon scattering and with one isotope of each element, but is held at 0.22 W/(m K).", "By the fitted force constants, the lowest optical mode at Γ is 23 cm⁻¹, moving the atoms mostly perpendicular to c, with 76% of its kinetic energy on Te (45% on Te2 and 16% on Te1) and 24% on Ta (13% on Ta1 and 11% on Ta3); and the lowest mode of the waves that double the cell, at Z, is 11 cm⁻¹, moving the atoms mostly perpendicular to c, with 75% of its kinetic energy on Te (26% on Te2 and 25% on Te1) and 25% on Ta. Under 40 cm⁻¹ the fit can be off by tens of cm⁻¹, and can hide a weak instability. A mode can be low because its atoms are heavy, so these shares needn't show which atom is held most loosely.", "A separate calculation of its harmonic spectrum, by frozen waves, found no imaginary mode at its own wavevectors."]}, "run_times": {"this_property": ["Drawing of randomly displaced supercells: 5 s on 4 vCPUs (AMD EPYC).", "r²SCAN+rVV10 single point, 18 runs: from 2.5 min (300 atoms, 2 k-points) to 6.3 min (240 atoms, 2×2×2 k-mesh) on 16 vCPUs (AMD EPYC), summing to 74 min.", "r²SCAN+rVV10 single point, 10 runs (300 atoms): from 3.0 min (2×2×2 k-mesh) to 11 min (8 k-points) on 32 vCPUs, summing to 49 min.", "phono3py and FourPhonon, phonon Boltzmann transport with three-phonon scattering and randomly sampled four-phonon processes, after a fit of force constants to given forces (60 atoms, 75 three-phonon q-points): 8.4 min on 16 vCPUs (AMD EPYC).", "Together these used 48 vCPU-hours."]}}